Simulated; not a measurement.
{"formula": "MgGa", "space_group": "Pmma", "property": "relaxed structure and formation energy", "method": {"name": "r²SCAN", "program": "dft", "known_error": "On alloys and other crystals with few anions or none in our tests, it missed measured formation enthalpies by 0.05 eV per atom and volumes by 1.5% on average. Its competing phases and elements may have used any of our builds. Put on one zero, their energies agreed within 0.13 meV per atom in nine of ten, but about one magnetic run in fifty ended in another state."}, "notes": ["The hull is built from a list of measured and predicted phases of these elements, in the same method. Most of those were relaxed by a learned potential and then loosely by DFT, which in a few left the potential's cell as it was.", "The states at the Fermi level are averaged over about 0.1 eV.", "The formation energy is relative to hcp Mg and α-Ga."], "caution": "Some of these results are doubtful; see the notes after them.", "structure": {"cell": {"a": 4.896, "b": 3.069, "c": 4.945}, "sites": [["Mg", "2e", 0.25, 0, 0.197], ["Ga", "2f", 0.25, 0.5, 0.6906]], "relaxed_in": "r²SCAN", "before_relaxation": {"source": "a calculated one from the Materials Project", "space_group": "Pmma", "cell": {"a": 4.718, "b": 3.286, "c": 4.801}, "sites": [["Mg", "2e", 0.25, 0, 0.223], ["Ga", "2f", 0.25, 0.5, 0.721]]}}, "values": {"formation_energy_eV_per_atom": -0.115, "energy_above_hull_meV_per_atom": 58, "cohesive_energy_eV_per_atom": 2.39, "band_gap_eV": 0.0, "states_at_fermi_level_per_eV_per_atom": 0.29, "unenhanced_sommerfeld_coefficient_mJ_per_K2_per_mol_of_atoms": 0.69, "density_g_per_cm3": 4.2, "volume_Å3_per_atom": 18.58, "magnetic_order": "none", "dimensions_of_bonding": 3, "is_polar": false, "nearest_neighbours_Å": {"Mg–Ga": 2.88}, "neighbours": {"Mg": "8 Ga (2 at 2.88 and 6 at 2.94 Å) and 4 Mg (2 at 3.07 and 2 at 3.13 Å) [anticuboctahedron]", "Ga": "8 Mg (2 at 2.88 and 6 at 2.94 Å) and 4 Ga (2 at 3.07 and 2 at 3.09 Å) [anticuboctahedron]"}, "lowest_mixture_of_other_formulas": [{"formula": "Mg2Ga", "space_group": "P-62c", "share_of_atoms": 0.5, "formation_energy_eV_per_atom": -0.154, "structure_is_from": "the Materials Project"}, {"formula": "MgGa2", "space_group": "P6_3/mmc", "share_of_atoms": 0.5, "formation_energy_eV_per_atom": -0.149, "structure_is_from": "the Materials Project"}], "energy_above_that_mixture_meV_per_atom": 36}, "measured": ["Measured on MgGa (I41/a): formation enthalpy -21.07 kJ/mol, or -0.1092 eV/atom (derived from measured fusion and liquid mixing enthalpies, fusion and mixing calorimetry).", "Measured on MgGa (I41/a): formation enthalpy -26 kJ/mol (referred to solid Mg and solid Ga).", "Measured on MgGa (I41/a): formation enthalpy -21.07 kJ/mol (derived from measured fusion and liquid mixing enthalpies, fusion and mixing calorimetry).", "Measured on MgGa (I41/a): volume 19.16 Å³/atom (diffraction)."], "notes_on_the_results": {"notes": ["DFT reaches this structure both by itself and after a learned potential has taken the relaxation's first steps. No distortion of lower symmetry was looked for, except any that an order of spins or orbitals brings, so the crystal may be unstable against one.", "The crystal lies 58 meV per atom above another structure of this formula, one built by analogy with a form of CaGa, in space group Cmcm. That structure has a formation energy of −0.173 eV per atom and 19.8 Å³ per atom, and is listed with 4 atoms in its primitive cell. On its own mesh of k-points, that structure's gap is zero in r²SCAN.", "Another structure of this formula, one from the Materials Project in space group I4_1/a, lies 50 meV per atom below the crystal.", "No moments survive from a start with parallel spins."]}, "run_times": {"relaxation_and_ground_state": ["The learned potential PET-MAD, first guess at the structure, which DFT may not use (4 atoms): 10 s on 4 vCPUs (Intel Xeon).", "r²SCAN single point, 4 runs (4 atoms): from 6 s (400 k-points, light settings) to 12 s (128 k-points, spin-polarised) on 4 vCPUs (Intel Xeon), summing to 38 s.", "r²SCAN relaxation, 4 runs (4 atoms): from 8 s (504 k-points, 2 steps) to 30 s (504 k-points, 12 steps) on 4 vCPUs (Intel Xeon), summing to 74 s.", "r²SCAN relaxation (4 atoms, 2,800 k-points, 7 steps): 20 s on 16 vCPUs (Intel Xeon).", "r²SCAN single point with band energies (4 atoms, 576 k-points, bands at 470 k-points): 15 s on 4 vCPUs (Intel Xeon).", "Together these used 14 vCPU-minutes."]}}